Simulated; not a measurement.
{"formula": "La6InGa2", "space_group": "Immm", "property": "electric field gradients and quadrupole couplings", "method": {"name": "r²SCAN", "program": "dft", "known_error": "In our tests on 74 crystals, 83 quadrupole couplings of various elements lay typically 10% from the measured ones, and within 25% four times in five, though small ones can be far off."}, "notes": ["The gradients are for atoms at rest. Vzz is the tensor's principal value of largest size. A coupling is the size of eQVzz/h, for the isotope's tabulated quadrupole moment Q (Stone, IAEA, INDC(NDS)-0833, 2021). A site's number counts its element's sites in the structure's order.", "Spin–orbit coupling is left out, which can move the gradients at and beside In. In our tests it moved some heavy elements' by next to nothing, and Bi's in Bi₂Se₃ by over half."], "caution": "Some of these results are doubtful; see the notes after them.", "structure": {"cell": {"a": 10.209, "b": 10.414, "c": 11.094}, "sites": [["La", "8l", 0, 0.1998, 0.2402], ["La", "8m", 0.2968, 0, 0.3245], ["La", "8n", 0.2786, 0.1782, 0], ["In", "2a", 0, 0, 0], ["In", "2c", 0.5, 0.5, 0], ["Ga", "4g", 0, 0.3556, 0], ["Ga", "4j", 0.5, 0, 0.1176]], "relaxed_in": "r²SCAN", "starting_structure": "a calculated one from the Alexandria database"}, "values": {"sites": {"La1": {"Vzz_1e21_V_per_m2": 13.6, "asymmetry": 0.35, "isotope": "139La", "quadrupole_coupling_size_MHz": 67.6, "highest_NQR_line_MHz": 14.3}, "La2": {"Vzz_1e21_V_per_m2": -7.15, "asymmetry": 0.88, "isotope": "139La", "quadrupole_coupling_size_MHz": 35.6, "highest_NQR_line_MHz": 7.0}, "La3": {"Vzz_1e21_V_per_m2": -14.9, "asymmetry": 0.11, "isotope": "139La", "quadrupole_coupling_size_MHz": 74.0, "highest_NQR_line_MHz": 15.8}, "In1": {"Vzz_1e21_V_per_m2": 0.93, "asymmetry": 0.7, "isotope": "115In", "quadrupole_coupling_size_MHz": 17.3, "highest_NQR_line_MHz": 2.77}, "In2": {"Vzz_1e21_V_per_m2": 3.72, "asymmetry": 0.91, "isotope": "115In", "quadrupole_coupling_size_MHz": 69.4, "highest_NQR_line_MHz": 10.8}, "Ga1": {"Vzz_1e21_V_per_m2": 7.14, "asymmetry": 0.09, "Vzz_axis": "along b (towards a neighbouring Ga)", "isotope": "69Ga", "quadrupole_coupling_size_MHz": 29.5, "highest_NQR_line_MHz": 14.8}, "Ga2": {"Vzz_1e21_V_per_m2": -1.1, "asymmetry": 0.85, "Vzz_axis": "along a", "isotope": "69Ga", "quadrupole_coupling_size_MHz": 4.56, "highest_NQR_line_MHz": 2.54}}}, "ground_state": {"method": "r²SCAN", "program": "dft", "energy_above_hull_meV_per_atom": 35, "magnetic_order": "none"}, "notes_on_the_results": {"notes": ["By Löwdin's projections, Ga1's p orbital along the axis of Vzz holds 0.67 electrons, and the two across it 0.84 each on average; Ga2's p orbital along the axis of Vzz holds 0.83 electrons, and the two across it 0.82 each on average. These counts move charge from anions to cations, so they compare only between sites with like neighbours, and to about 0.03 electron. In our tests an imbalance of under 0.2 electron followed the gradient poorly.", "At La1, La2, La3, In1 and In2, a coarser mesh of k-points may change the gradient by up to a quarter, or by 0.04 × 10²¹ V/m² where it is small.", "Where the asymmetry is near 1, Vzz's sign and axis say little."]}, "run_times": {"this_property": ["r²SCAN single point with electric field gradients, 2 runs (18 atoms): 20 s (192 k-points) and 37 s (7×7×7 k-mesh) on 16 vCPUs (AMD EPYC).", "r²SCAN single point (18 atoms, 192 k-points): 30 s on 16 vCPUs (AMD EPYC).", "Together these used 23 vCPU-minutes."]}}